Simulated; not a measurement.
{"formula": "Sr2CaNi9", "space_group": "R-3m", "property": "plasma frequency and Fermi velocity", "method": {"name": "r²SCAN", "program": "The DFT code and BoltzTraP2 26.3.1", "known_error": "In our tests on 28 metals, its plasma frequencies missed the measured ones by 13% in the median and were mostly too high, most of all in the magnets Fe and FeSn, at 1.7 and 2.6 times the measured."}, "notes": ["BoltzTraP2 interpolated the bands from 826 irreducible k-points. The sums over the Fermi surface are at 300 K, without spin–orbit coupling. The plasma frequency is Drude's, unscreened. All electrons are taken to have one mean free path λ, which isn't calculated. Correlations that make electrons heavier are left out.", "These are the figures of the magnetic order that is given, and can change much with that order.", "The remaining notes are on the crystal's structure and ground state.", "r²SCAN can give a metal moments that are too large, or that the real one lacks, and can choose the wrong order."], "caution": "The crystal's structure or ground state is in some doubt; see the notes after the results.", "structure": {"cell": {"a": 5.028, "c": 24.648}, "sites": [["Sr", "6c", 0, 0, 0.1394], ["Ca", "3a", 0, 0, 0], ["Ni", "3b", 0, 0, 0.5], ["Ni", "6c", 0, 0, 0.3317], ["Ni", "18h", 0.164, 0.836, 0.4107]], "relaxed_in": "r²SCAN", "starting_structure": "a calculated one from the Alexandria database"}, "values": {"plasma_frequency_eV": 2.82, "rms_fermi_velocity_1e5_m_per_s": 2.59, "resistivity_times_mean_free_path_1e-16_ohm_m2": 18.3, "lowest_plasma_frequency_eV": 2.11, "highest_plasma_frequency_eV": 3.11, "resistivity_times_mean_free_path_along_best_axis_1e-16_ohm_m2": 15.4, "resistivity_times_mean_free_path_along_worst_axis_1e-16_ohm_m2": 29.8, "spin_polarisation_of_current_percent": 9}, "ground_state": {"method": "r²SCAN", "program": "dft", "energy_above_hull_meV_per_atom": 62, "magnetic_order": "ferromagnetic", "kind_of_order_is_decided_in_this_method": false}, "notes_on_the_results": {"notes": ["The plasma frequency is 3.11 eV in the ab plane and 2.11 along c, with a root mean square of 2.82.", "The resistivity times λ is 15.4 × 10⁻¹⁶ Ω m² in the ab plane and 29.8 along c, with a harmonic mean of 18.3.", "The mean plasma frequency is 2.08 eV for the majority spin and 1.90 eV for the minority spin, which add in squares. In these sums the two spins have 0.17 and 0.51 states per eV and atom, with root-mean-square velocities of 3.84 and 2.02 × 10⁵ m/s. With one relaxation time, the current's spin polarisation is 9%, in favour of the majority spin.", "The remaining notes are on the crystal's structure and ground state.", "The magnetic order is undecided, since the lowest states are too close to rank with confidence."]}, "run_times": {"this_property": ["r²SCAN single point with band energies, 9 runs (12 atoms, 512 k-points, spin-polarised): from 17 s (bands at 58 k-points) to 1.8 min (bands at 132 k-points) on 16 vCPUs, summing to 9.4 min.", "BoltzTraP2, band interpolation and Boltzmann transport, 4 runs (12 atoms): from 7 s (21 bands, 290 irreducible k-points) to 15 s (21 bands, 826 irreducible k-points) on 4 vCPUs (AMD EPYC), summing to 38 s.", "Together these used 2.5 vCPU-hours."]}}